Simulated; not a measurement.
{"formula": "Y2CoNi3Ge4", "space_group": "P-4m2", "property": "magnetic ground state among collinear orders", "method": {"name": "r²SCAN", "program": "dft", "known_error": "On metals of V to Ni other than oxides and halides in our tests, it told rightly whether a magnet has a net moment or is an antiferromagnet in 82 of 96, made strong magnets' net moments 14% too large on average, and gave moments to 13 of 22 that have no magnetic order. Its competing phases and elements may have used any of our builds. Put on one zero, their energies agreed within 0.13 meV per atom in nine of ten, but about one magnetic run in fifty ended in another state."}, "notes": ["The moments are spins alone, and a site's is that within a sphere whose radius is about 0.4 of its atom's shortest bond.", "Plain r²SCAN's moments in the antiferromagnetic metals that we tested were about right where the measured ones are large, but 1 to 2 μB too high where those are about 2 μB or less. Plain r²SCAN also gives moments, small or large, to many metals that have no magnetic order."], "caution": "Some of these results are doubtful; see the notes after them.", "values": {"magnetic_order": "antiferromagnetic", "kind_of_order_is_decided_in_this_method": true, "net_moment_μB_per_formula_unit": 0.0, "site_moments_μB": {"Co": [1.38, -1.38]}, "list_of_orders": [{"order": "the ground state's order (spins opposed in all of the Co–Co pairs at 4.05 Å and none at 9.63 Å)", "energy_meV_per_magnetic_atom": -14.5}, {"order": "spins opposed in all of the Co–Co pairs at 4.05 Å and half at 9.63 Å", "energy_meV_per_magnetic_atom": -6.8}, {"order": "spins opposed in all of the Co–Co pairs at 4.05 Å and all at 9.63 Å", "energy_meV_per_magnetic_atom": -4.0}, {"order": "parallel spins", "energy_meV_per_magnetic_atom": 0}]}, "structure": {"cell": {"a": 4.039, "c": 9.665}, "sites": [["Y", "2g", 0, 0.5, 0.2486], ["Co", "1a", 0, 0, 0], ["Ni", "1b", 0.5, 0.5, 0], ["Ni", "2g", 0, 0.5, 0.6261], ["Ge", "1c", 0.5, 0.5, 0.5], ["Ge", "1d", 0, 0, 0.5], ["Ge", "2g", 0, 0.5, 0.8696]], "relaxed_in": "r²SCAN", "starting_structure": "a calculated one from the Alexandria database"}, "ground_state": {"method": "r²SCAN", "program": "dft", "energy_above_hull_meV_per_atom": 0}, "notes_on_the_results": {"notes": ["By their coarse meshes of k-points, the list's energies can be several meV off.", "Spins are opposed in all of the Co–Co pairs at 4.04 Å and in none at 5.71 Å. The spins form alternating (110) layers, 2.9 Å apart.", "This is the lowest state found from nine collinear starts. The list's distances and energies, per Co, are from rougher runs with fewer k-points, on the structure relaxed from parallel spins. With the two compared states relaxed and with the full k-points, this state lies 14.3 meV per Co below parallel spins. The list leaves out further states, from +12.4 up."]}}